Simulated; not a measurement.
{"formula": "CoNiIr2", "space_group": "I-4m2", "property": "altermagnetism and spin splitting", "method": {"name": "r²SCAN", "program": "dft", "known_error": "Its classing of a given order agreed with a second analysis for all 137 antiferromagnets in our tests, so it is as sure as the calculated order and structure."}, "notes": ["In the calculated order, spins are opposed in half of the Co–Co pairs at 3.66 Å and in half at 4.55 Å. The real crystal's pattern can be another.", "The values leave out spin–orbit coupling.", "The remaining notes are on the crystal's structure and ground state.", "r²SCAN puts the magnetic metals Cr, Fe and Co too low in energy beside many of their compounds, so one that has been made can seem unstable, most of all where that element is among its competing phases.", "r²SCAN can give a metal moments that are too large, or that the real one lacks, and can choose the wrong order."], "structure": {"cell": {"a": 3.661, "c": 7.478}, "sites": [["Co", "2a", 0, 0, 0], ["Ni", "2c", 0, 0.5, 0.25], ["Ir", "2b", 0, 0, 0.5], ["Ir", "2d", 0, 0.5, 0.75]], "relaxed_in": "r²SCAN", "starting_structure": "a calculated one from the Alexandria database"}, "values": {"is_altermagnet": false, "largest_spin_moment_within_a_sphere_μB": 1.89}, "ground_state": {"method": "r²SCAN", "program": "dft", "energy_above_hull_meV_per_atom": 35, "magnetic_order": "antiferromagnetic"}, "notes_on_the_results": {"notes": ["It isn't an altermagnet, since a translation takes one spin's atoms to the other's, which makes the two spins' bands the same at every k-point. None of the orders that were searched is one."]}}